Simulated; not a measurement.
{"material": "amorphous SiO₂/largely crystalline HfO₂ with an oxide layer of 50% Dy and 50% Pr", "family": "dipole layers between amorphous silica and largely crystalline hafnia", "design": {"dopant": "Pr", "codopant": "Dy", "share": 50}, "added_cations_1e14_per_cm2": {"Dy": 3.63, "Pr": 3.63}, "method": "Learned potentials made this structure. NEP89 quenched the two films, and PET-MAD relaxed them, and then, with every mass set to 25 u, melted the middle of the stack at 5000 K, held it at 3200 K for 4.5 ps, cooled it to 1400 K in 9 ps and then to 100 K, and relaxed it. r²SCAN in our DFT code at 500 eV (PAW, Γ point, dipole correction) then relaxed it for up to 12 steps, towards 0.12 eV/Å. Atoms tagged 0 stayed where the potentials put them, and those tagged 2 moved as one body. The undoped stacks' and crystalline oxides' values were calculated beforehand in our DFT code, with the same PAW files. A threshold shift is the vacuum step of a blank, which is the same stack with a layer of HfO₂, less this stack's. The learned potential is poor for open 4f shells, so it melted Y in place of Dy, and only the DFT relaxation tells the two apart. There Dy is trivalent, with its 4f electrons held in the core, so their levels are left out of the gap. The learned potential is poor for open 4f shells, so it melted La in place of Pr, and only the DFT relaxation tells the two apart. There Pr is trivalent, with its 4f electrons held in the core, so their levels are left out of the gap.", "check_against_measurements": "This method missed its check: for six elements, differences between mean shifts were 0.32 V off, where 0.25 was allowed and predicting no change gives 0.44. That supports a large change's direction, and not its size. The other quantities are unchecked. Measured with Dy alone, in other stacks: about −0.25 V from a 1 nm cap, of which an unknown share reached the interface (Van Elshocht et al., Journal of Vacuum Science and Technology B 27, 209, 2009). No measured shift was compared for Pr.", "limits": "There is no silicon channel, gate metal or fixed charge, and the layer was put at the interface by hand. The potentials have no explicit long-range electrostatics. PET-MAD's energies favour large dipoles more than r²SCAN's do, so it probably exaggerates differences between layers. The slab's free faces can set its gap. The melt's height is fixed by an assumed volume for each oxide, which the added thickness mostly repeats.", "note": "This is one small glass. Its step scatters from glass to glass by 0.6 to 1.2 V, depending on the layer, so only the mean of many is a prediction. A state's shares are as our DFT code divides it among the atoms, and another division would give other shares.", "caution": "Some of these results are doubtful; see the notes after them.", "zero_of_the_shifts": "The blank only adds HfO₂ to HfO₂, which should shift nothing, yet its vacuum step lies 0.26 ± 0.05 V from that of the stack with no layer, for an unknown cause. So the zero of these shifts is unsure by about that much, and those from the blank were mostly more negative than the measured ones.", "threshold_shift_of_all_cells_V": {"mean": -0.549, "standard_error": 0.068, "cells": 128, "mean_from_the_stack_with_no_layer": -0.284}, "r2SCAN": {"vacuum_step_hafnia_less_silica_eV": -0.254, "slab_gap_eV": 4.283, "highest_filled_state_shares": {"O": 0.94, "Si": 0.0, "Hf": 0.03, "Pr": 0.01, "Dy": 0.02}, "lowest_empty_state_shares": {"O": 0.68, "Si": 0.26, "Hf": 0.01, "Pr": 0.03, "Dy": 0.01}, "threshold_shift_V": -1.33, "largest_force_left_eV_per_angstrom": 0.579, "dopants": {"Dy": {"effective_coordination_number": 5.84, "oxygen_bond_angstrom": 2.292, "share_of_its_oxygens_on_Si": 0.36, "share_of_its_oxygens_on_Hf": 0.68}, "Pr": {"effective_coordination_number": 5.48, "oxygen_bond_angstrom": 2.398, "share_of_its_oxygens_on_Si": 0.32, "share_of_its_oxygens_on_Hf": 0.74}}, "Si_O_Si_bridges": 42, "oxygens_on_one_Si": 12, "O_O_bonds": 0}, "structure_from_the_learned_potentials": {"cell_angstrom": [10.5, 10.5, 29.0], "elements": "O O Si O O O O Si O O O Si O O O Si O Si Si O O O O O O O Si O Si Si O O O Si O O Si O Si O Si O O O O Si O O Si O Si O O O O Si O O Si O O Si Si O O Si Si O Si Si O O O Hf O Hf O Hf Hf Hf Hf Hf O O O O O Hf O O O O O O O Hf O Hf O Hf O Hf O O Hf O Hf O Hf O O O Hf O O O O Hf O O O O O Hf O Hf Hf O O O Hf O Hf O O O O Hf O Hf O O O O Pr O O Dy O O Dy O Dy Pr O O O O O O Dy Pr O Pr", "tags": "01110110011110011111010011011001010100000110011000001100011110110000110111122212122222121112121122212221112212111122212212121121121111112222212111111111111111111111", "positions_angstrom": [[8.967, 6.445, 8.093], [9.496, 0.431, 13.07], [1.428, 1.906, 10.672], [5.044, 6.671, 9.704], [9.405, 0.626, 7.979], [7.984, 6.136, 12.339], [9.187, 4.998, 10.198], [9.169, 3.607, 6.224], [5.308, 5.463, 5.265], [5.81, 3.298, 13.289], [9.876, 7.926, 11.809], [8.329, 7.657, 11.736], [4.644, 8.169, 11.731], [7.286, 8.563, 7.856], [1.901, 3.538, 7.506], [0.019, 1.666, 13.498], [8.656, 0.162, 10.534], [2.003, 4.331, 8.882], [9.78, 10.421, 9.375], [3.047, 9.468, 9.736], [4.008, 9.13, 7.345], [3.598, 4.668, 9.047], [6.119, 5.39, 7.698], [0.86, 5.498, 8.766], [4.672, 0.095, 11.457], [7.099, 1.081, 12.485], [3.455, 10.267, 8.341], [7.992, 3.518, 11.894], [3.589, 9.375, 11.308], [6.698, 5.622, 6.146], [3.082, 10.198, 5.184], [2.374, 9.21, 12.333], [2.336, 0.606, 7.517], [8.27, 0.052, 12.094], [7.866, 4.524, 5.799], [0.942, 2.048, 12.205], [9.377, 0.523, 6.352], [7.292, 7.122, 5.79], [1.704, 3.716, 5.903], [3.676, 7.601, 5.05], [1.979, 0.696, 5.922], [4.656, 4.945, 14.933], [5.286, 5.669, 12.258], [3.804, 6.419, 7.23], [4.608, 0.813, 8.864], [8.798, 5.589, 16.584], [5.69, 2.442, 10.781], [8.884, 2.026, 5.9], [8.414, 7.812, 8.767], [9.402, 3.874, 7.809], [4.685, 5.792, 8.421], [0.396, 0.261, 5.774], [0.638, 0.678, 9.943], [1.296, 3.374, 9.999], [2.661, 4.949, 5.34], [9.754, 5.168, 8.714], [0.123, 4.007, 5.541], [10.308, 5.023, 12.562], [6.648, 2.612, 12.135], [2.945, 6.151, 11.315], [7.746, 7.602, 10.223], [7.172, 8.71, 6.222], [8.919, 4.848, 11.774], [3.054, 1.845, 10.731], [8.358, 9.813, 5.853], [4.127, 9.036, 5.729], [3.829, 6.07, 5.647], [2.122, 2.226, 5.346], [4.497, 6.615, 11.24], [4.572, 1.337, 10.415], [5.762, 9.239, 5.556], [9.721, 8.826, 9.008], [9.779, 2.936, 14.129], [6.398, 5.333, 14.117], [2.399, 6.68, 17.673], [3.796, 9.331, 22.415], [0.295, 5.45, 23.895], [2.043, 1.494, 23.519], [3.889, 8.044, 17.808], [7.292, 4.087, 22.425], [5.719, 5.848, 19.684], [2.045, 6.747, 23.523], [9.034, 5.497, 21.944], [7.296, 7.895, 23.95], [9.032, 0.246, 21.932], [0.294, 7.892, 23.946], [3.801, 9.384, 20.315], [0.294, 4.084, 22.421], [7.3, 9.866, 20.106], [7.12, 9.93, 15.883], [8.645, 1.634, 18.328], [5.547, 8.216, 22.135], [6.373, 2.463, 16.607], [2.043, 5.496, 21.94], [0.258, 6.628, 19.377], [5.493, 0.723, 16.414], [7.292, 2.642, 23.948], [7.294, 9.333, 22.416], [9.041, 2.97, 22.132], [9.095, 5.564, 19.85], [9.043, 8.217, 22.132], [0.293, 9.332, 22.417], [7.289, 0.2, 23.89], [0.389, 4.174, 20.346], [9.24, 0.274, 19.696], [4.775, 0.381, 14.61], [9.04, 1.496, 23.518], [5.542, 2.97, 22.134], [2.026, 10.239, 19.741], [5.546, 5.499, 21.942], [6.087, 1.985, 19.436], [7.407, 4.281, 20.254], [0.5, 4.584, 14.531], [9.347, 9.526, 18.128], [3.796, 0.197, 23.889], [2.046, 2.967, 22.129], [0.294, 2.64, 23.941], [1.988, 2.827, 19.834], [5.541, 0.247, 21.93], [3.795, 7.891, 23.946], [2.062, 4.063, 18.298], [2.044, 8.217, 22.131], [0.265, 9.441, 20.351], [5.546, 6.746, 23.528], [2.198, 9.36, 17.965], [7.194, 3.131, 18.344], [5.542, 1.493, 23.519], [0.789, 1.035, 14.733], [5.6, 4.491, 18.27], [0.286, 0.199, 23.888], [5.303, 0.323, 19.868], [3.652, 1.436, 16.781], [2.145, 5.739, 19.557], [3.363, 1.344, 19.699], [0.371, 9.158, 15.769], [0.655, 1.31, 19.507], [7.291, 5.45, 23.906], [9.043, 6.747, 23.528], [3.791, 2.639, 23.948], [3.794, 4.083, 22.422], [2.041, 0.244, 21.936], [2.125, 3.536, 14.841], [3.794, 5.449, 23.898], [3.865, 6.735, 19.787], [2.518, 10.254, 15.407], [3.493, 4.168, 20.371], [6.494, 7.166, 14.533], [0.395, 7.763, 17.364], [1.824, 5.953, 13.89], [7.915, 4.941, 15.417], [1.307, 7.216, 12.308], [7.574, 6.865, 19.758], [7.299, 8.506, 18.114], [3.844, 3.759, 16.752], [8.677, 4.684, 17.968], [5.653, 7.13, 18.043], [8.651, 7.13, 17.028], [7.646, 9.034, 12.456], [5.362, 9.89, 18.069], [4.142, 8.572, 15.925], [5.839, 9.053, 14.148], [9.338, 0.281, 16.093], [10.389, 5.576, 16.151], [3.449, 4.23, 13.078]]}, "structure_after_r2SCAN": {"cell_angstrom": [10.5, 10.5, 29.0], "elements": "O O Si O O O O Si O O O Si O O O Si O Si Si O O O O O O O Si O Si Si O O O Si O O Si O Si O Si O O O O Si O O Si O Si O O O O Si O O Si O O Si Si O O Si Si O Si Si O O O Hf O Hf O Hf Hf Hf Hf Hf O O O O O Hf O O O O O O O Hf O Hf O Hf O Hf O O Hf O Hf O Hf O O O Hf O O O O Hf O O O O O Hf O Hf Hf O O O Hf O Hf O O O O Hf O Hf O O O O Pr O O Dy O O Dy O Dy Pr O O O O O O Dy Pr O Pr", "tags": "01110110011110011111010011011001010100000110011000001100011110110000110111122212122222121112121122212221112212111122212212121121121111112222212111111111111111111111", "positions_angstrom": [[8.967, 6.445, 8.093], [9.5, 0.105, 13.022], [1.444, 1.874, 10.583], [5.044, 6.642, 9.731], [9.405, 0.626, 7.979], [8.051, 6.022, 12.33], [9.165, 4.982, 10.171], [9.169, 3.607, 6.224], [5.308, 5.463, 5.265], [5.818, 3.312, 13.033], [9.962, 7.764, 11.72], [8.414, 7.524, 11.683], [4.715, 8.37, 11.622], [7.286, 8.563, 7.856], [1.901, 3.538, 7.506], [0.114, 1.281, 13.406], [8.681, 0.078, 10.511], [1.968, 4.319, 8.897], [9.804, 10.386, 9.345], [3.02, 9.535, 9.771], [4.008, 9.13, 7.345], [3.563, 4.691, 9.077], [6.119, 5.39, 7.698], [0.86, 5.498, 8.766], [4.523, 0.298, 11.507], [7.121, 0.994, 12.395], [3.455, 10.267, 8.341], [8.088, 3.38, 11.797], [3.551, 9.504, 11.353], [6.698, 5.622, 6.146], [3.082, 10.198, 5.184], [2.43, 9.25, 12.468], [2.336, 0.606, 7.517], [8.23, -0.111, 12.05], [7.866, 4.524, 5.799], [1.016, 1.707, 12.116], [9.377, 0.523, 6.352], [7.292, 7.122, 5.79], [1.704, 3.716, 5.903], [3.676, 7.601, 5.05], [1.979, 0.696, 5.922], [4.718, 4.773, 14.829], [5.389, 6.089, 12.436], [3.804, 6.419, 7.23], [4.608, 0.813, 8.864], [8.938, 4.805, 16.256], [5.807, 2.416, 10.612], [8.884, 2.026, 5.9], [8.414, 7.812, 8.767], [9.402, 3.874, 7.809], [4.685, 5.792, 8.421], [0.396, 0.261, 5.774], [0.684, 0.64, 9.828], [1.176, 3.366, 9.988], [2.661, 4.949, 5.34], [9.754, 5.168, 8.714], [0.123, 4.007, 5.541], [10.357, 4.819, 12.503], [6.719, 2.524, 11.996], [2.978, 6.351, 11.479], [7.752, 7.531, 10.203], [7.172, 8.71, 6.222], [8.971, 4.737, 11.736], [3.077, 2.062, 10.557], [8.358, 9.813, 5.853], [4.127, 9.036, 5.729], [3.829, 6.07, 5.647], [2.122, 2.226, 5.346], [4.507, 6.796, 11.264], [4.565, 1.424, 10.36], [5.762, 9.239, 5.556], [9.734, 8.801, 8.962], [9.865, 2.563, 13.962], [6.467, 5.167, 14.098], [2.378, 5.913, 17.205], [3.763, 8.462, 21.876], [0.261, 4.581, 23.356], [2.01, 0.626, 22.98], [3.847, 7.263, 17.234], [7.258, 3.218, 21.886], [5.683, 5.094, 19.222], [2.011, 5.878, 22.984], [9.001, 4.628, 21.405], [7.263, 7.026, 23.411], [8.998, -0.622, 21.393], [0.26, 7.024, 23.407], [3.776, 8.523, 19.746], [0.26, 3.215, 21.882], [7.256, 9.09, 19.479], [7.167, 9.381, 15.599], [8.639, 0.83, 17.844], [5.513, 7.348, 21.596], [6.577, 1.944, 16.002], [2.01, 4.627, 21.401], [0.258, 5.861, 18.928], [5.644, 0.232, 16.138], [7.258, 1.773, 23.409], [7.26, 8.464, 21.877], [9.007, 2.102, 21.593], [9.078, 4.855, 19.348], [9.01, 7.348, 21.592], [0.259, 8.463, 21.878], [7.255, -0.669, 23.351], [0.382, 3.341, 19.817], [9.211, -0.601, 19.161], [4.858, -0.266, 14.37], [9.006, 0.627, 22.979], [5.509, 2.101, 21.595], [1.996, 9.425, 19.237], [5.512, 4.63, 21.403], [5.929, 0.976, 18.37], [7.39, 3.418, 19.747], [0.688, 4.104, 14.251], [9.41, 8.736, 17.534], [3.762, -0.672, 23.35], [2.012, 2.098, 21.59], [0.261, 1.771, 23.402], [1.955, 2.012, 19.262], [5.508, -0.622, 21.391], [3.761, 7.023, 23.407], [2.028, 3.292, 17.763], [2.011, 7.348, 21.592], [0.238, 8.596, 19.812], [5.512, 5.877, 22.989], [2.159, 8.651, 17.39], [7.219, 2.39, 17.863], [5.508, 0.624, 22.98], [0.821, 0.591, 14.652], [5.629, 3.725, 17.821], [0.252, -0.67, 23.349], [5.248, -0.558, 19.311], [3.745, 0.918, 16.417], [2.104, 4.934, 19.084], [3.346, 0.504, 19.264], [0.505, 8.28, 14.957], [0.637, 0.469, 18.934], [7.257, 4.581, 23.367], [9.009, 5.878, 22.988], [3.757, 1.77, 23.409], [3.761, 3.215, 21.883], [2.007, -0.624, 21.397], [2.354, 3.064, 14.332], [3.76, 4.58, 23.358], [3.825, 5.903, 19.325], [2.655, 9.818, 15.15], [3.459, 3.315, 19.836], [6.778, 6.846, 15.006], [0.454, 7.046, 16.84], [1.909, 5.649, 13.897], [8.047, 4.356, 15.024], [1.23, 7.363, 12.865], [7.514, 6.072, 19.274], [7.227, 7.727, 17.308], [3.85, 3.205, 16.32], [8.772, 3.812, 17.538], [5.585, 6.359, 17.563], [8.781, 6.291, 16.815], [7.655, 8.852, 12.402], [5.202, 9.057, 17.478], [3.972, 7.779, 15.319], [5.676, 8.338, 13.916], [9.365, -0.39, 15.702], [10.534, 4.855, 15.93], [3.566, 4.347, 12.849]]}, "notes_on_the_results": {"known_limit": "Where our DFT code holds a lanthanide's 4f shell in the core, it uses pslibrary's PAW files with an added f projector. That projector was set by agreement with VASP, so a repeat in VASP isn't wholly independent. "}, "run_times": ["melt and quench of 2 cells with the learned potential PET-MAD, 64 runs (164 atoms): 3,172 to 6,674 s each on 4 vCPUs (AMD EPYC, Intel Xeon).", "r²SCAN relaxation in our DFT code, 128 runs (164 atoms): 151 to 1,107 s each on 16 vCPUs (AMD EPYC, Intel Xeon).", "HSE06 single point in our DFT code, 4 runs (164 atoms): 592 to 872 s each on 16 vCPUs (AMD EPYC, Intel Xeon)."]}